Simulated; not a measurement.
{"formula": "Y5BiSb4", "space_group": "Immm", "property": "plasma frequency and Fermi velocity", "method": {"name": "r²SCAN+rVV10", "program": "The DFT code and BoltzTraP2 26.3.1", "known_error": "In our tests on 28 metals, its plasma frequencies missed the measured ones by 13% in the median and were mostly too high, most of all in the magnets Fe and FeSn, at 1.7 and 2.6 times the measured."}, "notes": ["BoltzTraP2 interpolated the bands from 312 irreducible k-points. The sums over the Fermi surface are at 300 K, without spin–orbit coupling. The plasma frequency is Drude's, unscreened. All electrons are taken to have one mean free path λ, which isn't calculated. Correlations that make electrons heavier are left out."], "structure": {"cell": {"a": 4.387, "b": 6.202, "c": 21.942}, "sites": [["Y", "2a", 0, 0, 0], ["Y", "4i", 0, 0, 0.1996], ["Y", "4i", 0, 0, 0.3978], ["Bi", "2d", 0.5, 0, 0.5], ["Sb", "4j", 0.5, 0, 0.1], ["Sb", "4j", 0.5, 0, 0.2991]], "relaxed_in": "r²SCAN+rVV10", "starting_structure": "a calculated one from the Alexandria database"}, "values": {"plasma_frequency_eV": 2.2, "rms_fermi_velocity_1e5_m_per_s": 6.99, "resistivity_times_mean_free_path_1e-16_ohm_m2": 72.3, "lowest_plasma_frequency_eV": 2.18, "highest_plasma_frequency_eV": 2.22, "resistivity_times_mean_free_path_along_best_axis_1e-16_ohm_m2": 71.9, "resistivity_times_mean_free_path_along_worst_axis_1e-16_ohm_m2": 73.1}, "ground_state": {"method": "r²SCAN+rVV10", "program": "dft", "energy_above_hull_meV_per_atom": 1, "magnetic_order": "none"}, "notes_on_the_results": {"notes": ["The plasma frequency is 2.22 eV along b, 2.20 along c and 2.18 along a, with a root mean square of 2.20. On their own k-mesh, these sums have 0.11 states per eV and atom at the Fermi level.", "The resistivity times λ is 71.9 × 10⁻¹⁶ Ω m² along c, 71.9 along b and 73.1 along a, with a harmonic mean of 72.3."]}, "run_times": {"this_property": ["r²SCAN+rVV10 single point with band energies, 5 runs (10 atoms, 160 k-points): from 8 s (bands at 128 k-points) to 28 s (bands at 320 k-points) on 16 vCPUs (AMD EPYC), summing to 95 s.", "BoltzTraP2, band interpolation and Boltzmann transport, 3 runs (10 atoms, 5 bands): from 3 s (128 irreducible k-points) to 4 s (312 irreducible k-points) on 4 vCPUs (AMD EPYC), summing to 11 s.", "Together these used 26 vCPU-minutes."]}}